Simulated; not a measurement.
{"formula": "OsOF5", "space_group": "Pnma", "property": "a calculation that gave no result", "of": {"calculation": "magnetocrystalline anisotropy", "settings": {"functional": "r2SCAN", "self-consistent": false}}, "method": {"name": "magnetocrystalline anisotropy, for the crystal as relaxed in r²SCAN+rVV10", "program": "dft"}, "notes": ["The remaining notes are on the crystal's structure and ground state.", "Without a U, the gap in r²SCAN+rVV10 of a compound with moments on an open d shell can be several times too narrow.", "With spin–orbit coupling a gap in r²SCAN+rVV10 is usually too narrow, so it needn't be nearer the real one than the gap without.", "The magnetic orders were compared without spin–orbit coupling, which is strong on Os, and can change which is lowest.", "r²SCAN+rVV10 can choose the wrong magnetic order, or give one to a crystal that really has none."], "caution": "The crystal's structure or ground state is in some doubt; see the notes after the results.", "structure": {"cell": {"a": 9.076, "b": 8.363, "c": 4.815}, "sites": [["Os", "4c", 0.1148, 0.25, 0.0578], ["O", "4c", 0.0037, 0.25, 0.7835], ["F", "4c", 0.235, 0.25, 0.3766], ["F", "8d", 0.0112, 0.0935, 0.2485], ["F", "8d", 0.2421, 0.0951, 0.9282]], "relaxed_in": "r²SCAN+rVV10", "starting_structure": "a calculated one from the Materials Project"}, "ground_state": {"method": "r²SCAN+rVV10", "program": "dft", "energy_above_hull_meV_per_atom": 0, "magnetic_order": "ferromagnetic", "kind_of_order_is_decided_in_this_method": false}, "notes_on_the_results": {"notes": ["The anisotropy is not settled, since the spins' response to spin–orbit coupling could not be solved in second variation. Self-consistent runs, which don't need that response, weren't made.", "The remaining notes are on the crystal's structure and ground state.", "The magnetic order is undecided, since the lowest states are too close to rank with confidence.", "The gap depends on the order: in r²SCAN+rVV10 and on the same k-points, another state, with opposed spins and no net moment, has a gap that is 0.05 eV wider."]}, "run_times": {"this_calculation": ["r²SCAN single point with force-theorem magnetic anisotropy, stopped by an error (28 atoms, 45 k-points, spin-polarised): 47 s on 16 vCPUs (Intel Xeon).", "r²SCAN single point (28 atoms, 45 k-points, spin-polarised): 27 s on 16 vCPUs (Intel Xeon).", "pymatgen, Ewald sums of magnetic dipoles: 1 s on 4 vCPUs (Intel Xeon).", "Together these used 20 vCPU-minutes."]}}